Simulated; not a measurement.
{"formula": "RaMnO2", "space_group": "P3_121", "property": "band gap", "method": {"name": "HSE06, without phonons or spin–orbit coupling, but for the values that name the coupling", "program": "dft", "known_error": "In our tests on 44 magnetic insulators of 3d metals, HSE06 missed the measured gap, mostly an edge of absorption, by 0.7 eV on average, and was usually too wide."}, "notes": ["Whether the gap is direct is judged in the zone of the magnetic cell, which is twice as large as the crystal's primitive cell and folds its bands.", "That is with the moments along c, and is only an estimate, since a magnet's band edges may be other states in the two methods.", "The remaining notes are on the crystal's structure and ground state.", "Nearly all the compounds of Ra from which the hull is built are copies of like elements' compounds, so a missing competing phase is likelier than usual.", "r²SCAN+U can choose the wrong magnetic order, or give one to a crystal that really has none."], "values": {"band_gap_eV": 2.27, "gap_type": "indirect", "least_direct_gap_eV": 2.47, "band_gap_with_spin_orbit_eV": 2.27, "sizes_of_the_largest_moments_within_atomic_spheres_μB": {"Mn": 3.85}}, "structure": {"cell": {"a": 6.028, "c": 7.037}, "sites": [["Ra", "3a", 0.3451, 0, "1/3"], ["Mn", "3b", 0.4015, 0, "5/6"], ["O", "6c", 0.1335, 0.6926, 0.9664]], "relaxed_in": "r²SCAN+U (U = 1.7 eV on Mn)", "starting_structure": "a guess, made by putting other elements into another crystal's structure, with its cell estimated from like compounds, by learned potentials and a fit to DFT's volumes"}, "ground_state": {"method": "r²SCAN+U", "program": "dft", "energy_above_hull_meV_per_atom": 0, "band_gap_eV": 1.6, "band_gap_with_spin_orbit_eV": 1.61, "magnetic_order": "antiferromagnetic"}, "notes_on_the_results": {"notes": ["Spin–orbit coupling doesn't change the gap in r²SCAN+U on this structure, and so is taken not to change HSE06's."]}, "run_times": {"this_property": ["HSE06 single point with band energies (24 atoms, 9 k-points, bands at 1 k-point, spin-polarised): 28 s on 32 vCPUs (Intel Xeon)."]}}